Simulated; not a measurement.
{"series": "Selective deposition: Ru(tmm)(CO)₃ [tricarbonyl(trimethylenemethane)ruthenium], after AcOH [acetic acid], on two surfaces. The first is each member in turn, and the second is amorphous SiO₂ with 4.1 OH per nm²", "what_changes": "the first surface", "about": "These values are gathered from the members' own records, and the series may have further members that aren't given here. A pair of members is compared in the methods that have both. The methods disagree on it if two put it in opposite orders, each by more than any stated margin, and it's otherwise too close to tell if one is within that margin. Signs are counted likewise. A percentage is null where the mean size is within the margin. Agreement between methods doesn't show that they're right.", "quantities": [{"quantity": "the inhibitor's binding energy on the first clean surface less that on the second, in eV, which is negative where the first binds it more strongly", "methods_and_checks": ["Plane-wave PAW DFT, on periodic slabs. Learned potentials quenched any glass and proposed the poses and paths, and r²SCAN+rVV10 refined the lowest, so it gives the structures, bond lengths and charges. The other functionals' energies are single points on those structures, with hybrids only where the slab has a gap. A lower pose or path may exist, and only a few sorts of first reaction were searched. This method's transition states missed our check against measurements: r²SCAN+rVV10 put 18 of 19, mostly of small molecules on silicon and metals, lower against the gas than experiments do, and was off by 0.38 eV on average (76% of their mean size, or 3.7 decades in a rate at 250 °C), and rev-vdW-DF2 by 0.30 eV (59%). A second check judged r²SCAN+rVV10's mean errors by pass marks that we fixed beforehand. Its measurements are mostly of small molecules, and its desorptions mostly of weakly bound ones, near 200 K. The 55 free-energy barriers to desorption from metals were 22% off, mostly too high, which passes, but is no better than guessing one value for all (rev-vdW-DF2 was 30% off, mostly too low, and misses). Without Au and Ag r²SCAN+rVV10's error is 32%, which would miss. The 31 on bare oxides and graphite were 18% off, which passes (rev-vdW-DF2 was 29% off, and misses). The 20 prefactors of desorption were 1.5 decades off, mostly too high, which only just passes, but is no better than guessing one value for all. The 16 free-energy barriers to a first reaction on metals were 26% off, mostly too low, which misses (rev-vdW-DF2 was 26% off, mostly too low, and misses). The 14 free-energy barriers to a layer's decomposition on metals were 51% off, mostly too high, which misses, and is no better than guessing one value for all (rev-vdW-DF2 was 50% off, and misses). The worst was four times too high, in a perfect layer that left its fragments no free site, and 3 more layers gave no value. The 10 chances that a precursor reacts at a collision were 4.2 decades off, too high in 8, which misses, and is no better than guessing one value for all (rev-vdW-DF2 was 4.0 decades off, too high in 8, and misses). About half of those references are our estimates from the dose that saturates a face, whereas the calculation is for its best site. The 12 chances that H₂ or CH₄ reacts at a collision with a metal were 1.6 decades off, too high in 12, which passes (rev-vdW-DF2 was 1.0 decades off, too high in 10, and passes). The 43 full layers' densities were 27% off, which misses. On metals the outcome was right for 42 of 43 molecules that react on heating, and 18 of 27 that leave whole, which misses. Another 5 of its slowest cases hadn't ended. No rate was checked for a precursor of Mo, Ru or Hf, on a native oxide, or for any precursor on a layer. These are calculated steps on ideal slabs, and no forecast of whether or where a film grows, even where the methods agree. A rule that we built on such steps called 22 of 50 published cases of selective deposition rightly (44%), where always saying “no selectivity” gets 25."], "members": [{"member": "Cu₂O(100) with 5.6 bridging OH per nm² (a model of copper's native oxide)", "r²SCAN+rVV10": 0.16, "rev-vdW-DF2": 0.26, "optB88-vdW": 0.29, "HSE06-D3(BJ)": 0.23}, {"member": "Si(100)-(2×1), with one H on each dimer atom", "note": "Our H-terminated Si(100) is taken to keep all its H, but a dimer's loss of H₂ costs only 2.2 eV on average in r²SCAN+rVV10. So a hot face has some bare dimers, whose reactions are left out, and can outweigh those that are given.", "r²SCAN+rVV10": 0.74, "rev-vdW-DF2": 0.73, "optB88-vdW": 0.77, "HSE06-D3(BJ)": 0.75, "ωB97M-V": 0.63}, {"member": "TiN(111), with a full layer of O in the places of the next N, and H on one O in three", "note": "Our oxidised TiN ends in a closed, ordered layer, in which each O is bonded to three Ti, with no terminal OH or open Ti. In r²SCAN+rVV10 at 250 °C, eight inhibitors reacted 3 to 26 decades more slowly on it than on our amorphous TiO₂, so a real, disordered oxide on TiN may be far more reactive.", "r²SCAN+rVV10": 0.14, "rev-vdW-DF2": 0.16, "optB88-vdW": 0.21}, {"member": "a disordered RuO₂ layer on Ru(0001), with 3.8 OH per nm² (a model of ruthenium's native oxide)", "r²SCAN+rVV10": -0.41, "rev-vdW-DF2": -0.18, "optB88-vdW": -0.18}, {"member": "amorphous MoO₃ with 4.1 OH per nm² (a model of molybdenum's native oxide)", "note": "Its binding on oxidised Mo has these doubts. D3's coefficients for Mo switch near these structures, by a step of about 0.17 eV for each such atom, so HSE06-D3(BJ)'s values are less sure.", "r²SCAN+rVV10": -0.06, "rev-vdW-DF2": 0.01, "optB88-vdW": 0.04, "HSE06-D3(BJ)": 0.19, "ωB97M-V": 0.06}, {"member": "amorphous Si₃N₄ with 4.3 NH₂ and 4.3 NH per nm²", "r²SCAN+rVV10": 0.08, "rev-vdW-DF2": 0.11, "optB88-vdW": 0.14, "HSE06-D3(BJ)": 0.07, "ωB97M-V": 0.11}, {"member": "amorphous WO₃ with 4.1 OH per nm² (a model of tungsten's native oxide)", "note": "Its binding on oxidised W has these doubts. D3's coefficients for W switch near these structures, by a step of about 0.13 eV for each such atom, so HSE06-D3(BJ)'s values are less sure.", "r²SCAN+rVV10": -0.04, "rev-vdW-DF2": 0.01, "optB88-vdW": -0.01, "HSE06-D3(BJ)": 0.14, "ωB97M-V": -0.02}, {"member": "bare C54-TiSi₂(001)", "note": "Its binding on TiSi₂(001) has these doubts. The face has rearranged under the bound molecule, in that 3 of its Si–Si bonds parted. The binding includes that, and no barrier to it was searched for.", "r²SCAN+rVV10": -1.14, "rev-vdW-DF2": -1.01, "optB88-vdW": -0.92}, {"member": "bare Co(0001)", "r²SCAN+rVV10": 0.23, "rev-vdW-DF2": 0.33, "optB88-vdW": 0.42}, {"member": "bare Mo(110)", "note": "Its binding on Mo(110) has these doubts. The bound molecule has a bond far longer than in the gas (C–O, by 20%), so it's only loosely called whole.", "r²SCAN+rVV10": -0.84, "rev-vdW-DF2": -0.64, "optB88-vdW": -0.54}, {"member": "bare Pt(111)", "note": "Its binding on Pt(111) has these doubts. The program warned of the electronic state or energy of the bound molecule (unconfirmed nonmagnetic state).", "r²SCAN+rVV10": 0.23, "rev-vdW-DF2": 0.39, "optB88-vdW": 0.5}, {"member": "bare Ru(0001)", "r²SCAN+rVV10": -0.01, "rev-vdW-DF2": 0.13, "optB88-vdW": 0.24}, {"member": "bare TiN(100)", "note": "Its binding on TiN(100) has these doubts. The program warned of the electronic state or energy of the bound molecule (density in vacuum).", "r²SCAN+rVV10": -0.11, "rev-vdW-DF2": 0.0, "optB88-vdW": 0.07}, {"member": "bare W(110)", "note": "Its binding on W(110) has these doubts. The bound molecule has a bond far longer than in the gas (C–O, by 21%), so it's only loosely called whole.", "r²SCAN+rVV10": -1.02, "rev-vdW-DF2": -0.78, "optB88-vdW": -0.65}, {"member": "wurtzite CoO(0001) with 5.7 bridging OH per nm² (a model of cobalt's native oxide)", "note": "On the cobalt oxide, rev-vdW-DF2 and optB88-vdW nearly close the slab's gap (to 0.1 and 0.2 eV, against 0.9 in r²SCAN+rVV10 and 2.6 in HSE06-D3(BJ)), so their values there deserve less trust. For two layers' loss by heat they put the products 0.4 to 1.1 eV (18 to 36%) below r²SCAN+rVV10's, where HSE06-D3(BJ) put them 0.3 eV above.", "r²SCAN+rVV10": 0.27, "rev-vdW-DF2": 0.37, "optB88-vdW": 0.4, "HSE06-D3(BJ)": 0.32}], "agreement": {"margin": 0.05, "all methods": {"on_each_member's_sign": {"agree": 11, "disagree": 2, "too_close_to_tell": 2}, "on_each_pair's_order": {"agree": 89, "disagree": 4, "too_close_to_tell": 12}}, "rev-vdW-DF2 against r²SCAN+rVV10": {"on_each_member's_sign": {"agree": 11, "disagree": 0, "too_close_to_tell": 4}, "on_each_pair's_order": {"agree": 93, "disagree": 0, "too_close_to_tell": 12}, "mean_difference": 0.111, "mean_absolute_difference_as_percent_of_the_mean_size": 30.8, "mean_absolute_difference_in_changes_between_members_as_percent_of_their_mean_size": 15.2}, "optB88-vdW against r²SCAN+rVV10": {"on_each_member's_sign": {"agree": 11, "disagree": 1, "too_close_to_tell": 3}, "on_each_pair's_order": {"agree": 93, "disagree": 2, "too_close_to_tell": 10}, "mean_difference": 0.171, "mean_absolute_difference_as_percent_of_the_mean_size": 46.7, "mean_absolute_difference_in_changes_between_members_as_percent_of_their_mean_size": 21.2}, "HSE06-D3(BJ) against r²SCAN+rVV10": {"on_each_member's_sign": {"agree": 4, "disagree": 1, "too_close_to_tell": 1}, "on_each_pair's_order": {"agree": 11, "disagree": 2, "too_close_to_tell": 2}, "mean_difference": 0.0917, "mean_absolute_difference_as_percent_of_the_mean_size": 42.2, "mean_absolute_difference_in_changes_between_members_as_percent_of_their_mean_size": 36.5}, "ωB97M-V against r²SCAN+rVV10": {"on_each_member's_sign": {"agree": 2, "disagree": 1, "too_close_to_tell": 1}, "on_each_pair's_order": {"agree": 4, "disagree": 0, "too_close_to_tell": 2}, "mean_difference": 0.015, "mean_absolute_difference_as_percent_of_the_mean_size": 30.4, "mean_absolute_difference_in_changes_between_members_as_percent_of_their_mean_size": 27.8}}}]}